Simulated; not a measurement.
{"formula": "PuI4", "space_group": "P-1", "property": "Bader charges", "method": {"name": "r²SCAN+rVV10, with Bader's analysis of the density", "program": "our DFT code", "known_error": "In our tests on over 100 crystals, our DFT code's and VASP's mean charges of an element differed by 0.01 e in the median, and by about 0.3 e at most, in perchlorates, where our DFT code's match a calculation with all the electrons."}, "notes": ["Sites are numbered by element in the order of the structure's list, and are given only where an element's atoms differ by 0.05 e or more.", "A Bader charge is not an oxidation state: in a salt it's usually smaller, and in an alloy it also counts how the atoms share the space.", "Our own script averages the atoms' charges, and gives any maximum of the density on a bond between two like atoms of a non-metal or metalloid to those atoms.", "The values leave out spin–orbit coupling.", "The remaining notes are on the crystal's structure and ground state.", "A partly filled 5f shell has several states in r²SCAN, and a calculation can end in one that is up to 0.1 eV per atom above the lowest, with another gap and another ranking of the magnetic orders. An order of the 5f electrons can distort a crystal far more here than it really does: in our tests it strained a cubic one by 3.5%.", "r²SCAN puts the filled 5f levels of plutonium too high and the empty ones too low, so the real gap may be much wider than r²SCAN's, as it was by 1.5 to 2 eV in our tests of three dioxides.", "r²SCAN+rVV10 can choose the wrong magnetic order, or give one to a crystal that really has none."], "caution": "The crystal's structure or ground state is in some doubt; see the notes after the results.", "values": {"mean_charges_e": {"Pu": 1.82, "I": -0.45}, "charges_of_unlike_sites_e": {"I1": -0.49, "I2": -0.46, "I3": -0.39, "I4": -0.47}, "mean_basin_volumes_Å3": {"Pu": 21.3, "I": 46.4}}, "structure": {"cell": {"a": 7.377, "b": 7.439, "c": 7.882, "alpha": 80.13, "beta": 77.03, "gamma": 84.12}, "sites": [["Pu", "2i", 0.2014, 0.0447, 0.1943], ["I", "2i", 0.0938, 0.7404, 0.0252], ["I", "2i", 0.1346, 0.7765, 0.5418], ["I", "2i", 0.3797, 0.3292, 0.2954], ["I", "2i", 0.4224, 0.177, 0.8085]], "relaxed_in": "r²SCAN+rVV10", "starting_structure": "a calculated one, made by putting other elements into a structure from the Materials Project or the Crystallography Open Database and relaxing it with the learned potential PET-OMat"}, "ground_state": {"method": "r²SCAN+rVV10", "program": "our DFT code", "energy_above_hull_meV_per_atom": 75, "magnetic_order": "antiferromagnetic"}, "notes_on_the_results": {"notes": ["The remaining notes are on the crystal's structure and ground state.", "The crystal's relaxation began in space group C2/m with 10 atoms in the primitive cell, and didn't keep that symmetry.", "Another structure of this formula, one built by analogy with a form of ThI₄, in space group P2_1/c, lies 21 meV per atom below the crystal.", "The ground state's moments on plutonium are the spins alone, without the orbital moments that spin–orbit coupling brings. The real moments on plutonium, and their order, may be quite different, or they may vanish.", "The ground state's band edges weren't searched for again with spin–orbit coupling, so its gap with that may be too wide."]}, "run_times": {"this_property": ["Our DFT code, r²SCAN+rVV10 single point with Bader charges (20 atoms, 64 k-points, spin-polarised): 6.9 min on 16 vCPUs (Intel Xeon)."]}}